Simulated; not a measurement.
{"formula": "Ca4RhAu", "space_group": "C2/c", "property": "orbital make-up of the electronic states", "method": {"name": "r²SCAN, with Löwdin's projections of the states", "program": "our DFT code", "known_error": "In our tests on 61 crystals, our DFT code and VASP agreed within 0.05 eV on a centre and 1 point on a share nine times in ten, but another choice of orbitals often changes a share by 10 to 60% of itself, and typically moves a centre by 0.1 eV, or by 0.3 for an early metal's d and 0.7 for a metal's p."}, "notes": ["Our DFT code projects the states on free atoms' orbitals, made orthogonal by Löwdin's method, and our own script averages over energy, so counts and shares are approximate.", "A shell's centre is the mean energy of the middle 80% of its filled states, over all its element's atoms, and its marks are the means around their 10% and 90% points. Its count includes its share of the bonds, so a formally empty shell has one too.", "Energies are from the Fermi level, and states are counted down to −12 eV. A shell may have gaps between its marks, so its centre is a mean and needn't be a level. Weight in a distant band can pull a mark far out, and the centre too.", "Densities of states are of both spins, and are converged to about 5%, except beside narrow peaks and in dips. Those at the Fermi level are averaged over about 0.1 eV, so beside a steep edge they take in its tail.", "The empty d shell of Ca is projected on for the shares, and not for the counts.", "The d shell of Ca is wide enough to take in part of the neighbours' states, so its weight at the Fermi level can be too high.", "These states are calculated without spin–orbit coupling, which would split Au 5d."], "caution": "Some of these results are doubtful; see the notes after them.", "values": {"filled_shells": {"Rh 4d": {"electrons_per_atom": 9.0, "centre_eV": -1.94, "lower_mark_eV": -2.4, "upper_mark_eV": -1.2}, "Au 5d": {"electrons_per_atom": 9.9, "centre_eV": -4.81, "lower_mark_eV": -4.9, "upper_mark_eV": -4.6}}, "states_at_the_fermi_level_per_eV_per_atom": 0.52, "mean_states_per_eV_per_atom_in_ranges_from_the_fermi_level": {"−1.5 to 0 eV": 0.58, "−0.3 to 0 eV": 0.48, "0 to 0.3 eV": 0.52, "0 to 1.5 eV": 0.77}, "shares_at_the_fermi_level_percent": {"Ca 3d": 49, "Rh 4d": 6, "Au 5d": 1, "the rest": 44}, "states_at_the_fermi_level_per_eV_per_atom_of_its_element": {"Ca 3d": 0.38, "Rh 4d": 0.19, "Au 5d": 0.031}}, "structure": {"cell": {"a": 9.286, "b": 13.548, "c": 6.463, "beta": 123.33}, "sites": [["Ca", "8f", 0.121, 0.1735, 0.0916], ["Ca", "8f", 0.2064, 0.4406, 0.2751], ["Rh", "4e", 0, 0.0016, 0.25], ["Au", "4e", 0, 0.6367, 0.25]], "relaxed_in": "r²SCAN", "starting_structure": "a calculated one from the Alexandria database"}, "ground_state": {"method": "r²SCAN", "program": "our DFT code", "energy_above_hull_meV_per_atom": 0, "magnetic_order": "none"}, "notes_on_the_results": {"notes": ["Within 1.5 eV of the Fermi level the density of states, per eV and atom and averaged over about 0.1 eV, is highest (1.06) at −1.20 eV. It stays above half of that from −1.53 to −0.98 eV, which reaches beyond those 1.5 eV. Within 1.5 eV of the Fermi level it is lowest (0.41) at −0.60 eV.", "The rest of the states lies in shells that aren't named, such as most elements' outer s, or in no orbital, as between the atoms. At the Fermi level it is so large that the named shells are a poor description. Most metals' empty p shells aren't projected on, so their neighbours' counts and shares take in part of that weight."]}, "run_times": {"this_property": ["Our DFT code, r²SCAN single point with density of states, 2 runs (12 atoms, 6×6×6 k-mesh, 12×12×12 k-mesh for the density of states): 83 to 85 s each on 16 vCPUs (AMD EPYC).", "Of these, the runs added for the analysis of the shells (methods run: r²SCAN) used 22 vCPU-minutes.", "Of these, the runs added for the analysis of the Fermi level (methods run: r²SCAN) used 23 vCPU-minutes.", "A calculation may also rest on runs that weren't added for it."]}}